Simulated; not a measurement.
{"property": "XPS core-level shifts at a defect", "host": "bulk 2H-WSe₂", "formula": "WSe2", "space_group": "P6_3/mmc", "defect": "Ta on a site of W next to an interstitial H", "symbol": "Ta_W–H_i(0)", "charge": 0, "series": ["Core-level shifts of Ta in bulk 2H-WSe₂", "Core-level shifts of the host's atoms around a guest on a site of W next to an interstitial H in bulk 2H-WSe₂"], "method": "Every value is calculated by DFT, and not measured, in the plane-wave PAW program VASP 6.6.1. The cell has 120 sites, on the measured lattice (Schutte et al., Journal of Solid State Chemistry, 1987, doi:10.1016/0022-4596(87)90057-0), with one mean-value k-point, a cutoff of 320 eV and the PAW files H, Se_GW, Ta_pv and W_sv. The start is the lowest state of this charge in an earlier search of many sites, shapes and spins, in r²SCAN and HSE06. Its relaxation is in the meta-GGA r²SCAN, as a closed shell. That state's bonds, charges and core levels are used to choose at most three atoms, within 5.5 Å of the defect. On that structure, r²SCAN, the screened hybrid HSE06 and the GGA PBEsol give each one's binding energy as the difference of two total energies (ΔSCF), without and with a whole core hole. Its electron leaves the cell, the valence electrons relax, and the atoms and the other core electrons are held. The hole has no spin, and there is no spin–orbit coupling. Such an energy holds a constant of the PAW file, so only its shift is given, from a reference in the same supercell. Our own code aligns each cell with the perfect one by its far atoms' core levels, and takes out the potential of a charged defect's images, as Kumagai and Oba's point charges (Phys. Rev. B 89, 195205) in the crystal's calculated static permittivity. Bader charges are from critic2, with the smooth valence density summed in the whole density's basins, so they can differ from all-electron ones. The warm-ups start from neutral atoms' density, which in a charged cell draws a harmless warning from VASP's mixer (BRMIX).", "definitions": "A positive shift is to a higher binding energy. It's that between two peaks of one sample, with one Fermi level, in the limit of few defects. A defect that moves the Fermi level also moves all the peaks together, which isn't counted. A charged defect's own potential is counted, with no screening by free carriers or by a nearby defect of the other sign. The initial-state part is from the Kohn–Sham core level in the ground state, and the screening part is the rest, which is negative where the electrons screen the hole better than at the reference. The final state is the one that an SCF with a closed shell reached, and there are no satellites, widths or intensities. Few atoms lie beside a dilute defect, so a shift doesn't show that its peak could be seen. A small v is a vacancy.", "lab_check": "This method missed its lab check, whose mark was a mean miss of 25%. On 36 shifts of a host's atom with one or two known bonds changed, r²SCAN's mean miss was 0.63 eV, or 56% of the measured shifts' mean size (59% in HSE06 and 52% in PBEsol). Of the 34 that were measured at 0.3 eV or more, it gave 33 the right sign and 1 almost no shift, but it gave the smaller shift of Si–H in silicon the wrong sign. All are lines of O, C, Si, Ge or As, so no metal's line was checked, and none was measured at a lone defect in a bulk crystal. They are of the same bond at a surface, at an interface or in a film, where its strain, screening and charge differ. Our shift was too large in 13 of the 14 where our defect was charged (mostly O–H), and too small in 15 of the 22 where it was neutral. On 6 shifts between two forms of a guest, mostly in heavily doped or implanted samples, r²SCAN's mean miss was 2.55 eV (89%), with every sign right. Most of that miss is from two shifts in SiO₂ between forms of opposite charge, which it made about 2.5 times too large.", "known_error": "In our tests in r²SCAN, a cell about twice as large moved 35 shifts at 16 charged defects by a mean 0.02 eV (1.5% of their mean size) and at most 0.08, and 12 shifts at 6 neutral ones by a mean 0.04 eV (6%) and at most 0.15, at a deep defect in silicon. A cutoff of 600 eV with harder PAW files for the light elements moved 20 shifts by a mean 0.01 eV (0.7%). Like atoms' core levels in the perfect cells differ by up to 0.04 eV, and mostly by under 0.01, so a shift of under 0.1 eV means little. Searching 61 defects again, with three times the random moves, found a lower state at 7 of their 183 stable charges (4%).", "notes": ["A list of an atom's neighbours stops at twelve or fourteen, and may skip mere contacts, so more atoms can lie within its range of lengths.", "H has no core level.", "In our test on one pair of gas molecules, the frozen core of this PAW file for Ta made the Ta 4f shift 16% larger than all-electron ΔSCF's in PySCF."], "lines": [{"line": "Ta 4f", "atom": "Ta1", "which": "the defect's own Ta", "neighbours_in_r²SCAN": "1 H at 1.98 Å, 6 Se at 2.55 to 2.59 Å and 2 W at 3.27 Å", "Bader_charge_in_r²SCAN_e": 1.57, "against": "the line of Ta_W(-1) in the same crystal", "shift_eV": {"r²SCAN": 0.68, "HSE06": 0.69, "PBEsol": 0.64}, "agreement_between_methods": "The three methods agree on the sign. They span 0.05 eV, or 7% of their mean size.", "parts_in_r²SCAN_eV": {"initial_state": 0.64, "screening": 0.04}, "alignment_and_images_included_in_r²SCAN_eV": 0.26, "reference_sites_in_r²SCAN": [{"neighbours": "6 Se at 2.56 Å and 2 W at 3.30 Å", "Bader_charge_e": 1.51}]}, {"line": "Se 3d", "atom": "Se7", "which": "the Se whose bonds the defect changes most, or one of several such, which is on or near a site of its own, 2.5 Å from the nearest part of the defect", "neighbours_in_r²SCAN": "2 W at 2.54 Å and 1 Ta at 2.55 Å", "Bader_charge_in_r²SCAN_e": -0.62, "against": "the line of Se in the perfect crystal", "shift_eV": {"r²SCAN": -0.22, "HSE06": -0.23, "PBEsol": -0.21}, "agreement_between_methods": "The three methods agree on the sign. They span 0.02 eV, or 9% of their mean size.", "parts_in_r²SCAN_eV": {"initial_state": -0.24, "screening": 0.02}, "alignment_and_images_included_in_r²SCAN_eV": -0.02, "reference_sites_in_r²SCAN": [{"neighbours": "3 W at 2.52 Å", "Bader_charge_e": -0.54}]}, {"line": "W 4f", "atom": "W3", "which": "the W whose bonds the defect changes most, or one of several such, which is on or near a site of its own, 1.9 Å from the nearest part of the defect", "neighbours_in_r²SCAN": "1 H at 1.89 Å and 6 Se at 2.52 to 2.56 Å", "Bader_charge_in_r²SCAN_e": 1.17, "against": "the line of W in the perfect crystal", "shift_eV": {"r²SCAN": 0.32, "HSE06": 0.33, "PBEsol": 0.29}, "agreement_between_methods": "The three methods agree on the sign. They span 0.04 eV, or 13% of their mean size.", "parts_in_r²SCAN_eV": {"initial_state": 0.3, "screening": 0.02}, "alignment_and_images_included_in_r²SCAN_eV": -0.02, "reference_sites_in_r²SCAN": [{"neighbours": "6 Se at 2.52 Å", "Bader_charge_e": 1.08}]}], "structure_in_r²SCAN": {"shape": "One Ta lies on a 6-fold site of W, with 1 H at 1.98 Å, 6 Se at 2.55 to 2.59 Å and 2 W at 3.27 Å. One H lies between the sites, with 2 W at 1.89 Å and 1 Ta at 1.98 Å. Those two atoms are 1.98 Å apart.", "largest_force_eV_per_Å": 0.02, "triplet_above_the_closed_shell_at_this_structure_and_k_point_eV": 1.31, "nearest_and_most_shifted_atoms": {"columns": "atom, x, y and z (Å from the defect's middle), Bader charge (e), and initial-state shift (eV; Se 3d, Ta 4f and W 4f) from its own site in the perfect crystal, or for one of the defect's own atoms from its reference", "rows": ["Ta1 0.859 0.495 0.000 +1.57 +0.64", "H2 -0.859 -0.495 0.000 -0.38 –", "W3 -2.473 0.489 0.000 +1.17 +0.30", "W4 -0.813 -2.386 0.000 +1.16 +0.30", "Se5 -2.481 -1.432 -1.687 -0.51 +0.14", "Se6 -2.481 -1.432 1.687 -0.50 +0.14", "Se7 2.508 1.448 -1.692 -0.62 -0.24", "Se8 2.509 1.448 1.693 -0.61 -0.24", "Se9 -0.833 1.467 1.697 -0.58 -0.14", "Se10 0.853 -1.456 -1.697 -0.58 -0.14", "Se11 -0.833 1.466 -1.697 -0.58 -0.14", "Se12 0.853 -1.455 1.698 -0.58 -0.14", "W13 4.130 0.479 0.000 +1.05 -0.12", "W14 2.480 3.337 0.000 +1.05 -0.11", "W15 2.493 -2.374 0.001 +1.06 -0.06", "W16 -0.809 3.346 0.000 +1.07 -0.06"]}, "references": {"Ta_W(-1)": "One Ta lies on a 6-fold site of W, with 6 Se at 2.56 Å and 2 W at 3.30 Å."}, "primitive_cell_Å": ["3.2820 0.0000 0.0000", "-1.6410 2.8423 0.0000", "0.0000 0.0000 12.9600"], "supercell_matrix": [[0, -4, 0], [1, 0, 1], [-5, -3, 0]], "nearest_image_Å": 13.1}, "run_times": ["r²SCAN relaxation in VASP, with core levels and a triplet's single point, 2 runs (120 to 121 atoms): 449 to 452 s each on 16 vCPUs (AMD EPYC, Intel Xeon).", "r²SCAN relaxation of the perfect cell in VASP, with core levels (120 atoms): 341 s on 16 vCPUs (AMD EPYC).", "r²SCAN single point in VASP, and its Bader charges in critic2, 3 runs (120 to 121 atoms): 173 to 278 s each on 16 vCPUs (AMD EPYC, Intel Xeon).", "r²SCAN single points without a core hole and with each, in VASP, from a semilocal warm-up, 4 runs (120 to 121 atoms): 311 to 1,066 s each on 16 vCPUs (AMD EPYC).", "HSE06 single point without a core hole, in VASP, from a semilocal warm-up, 3 runs (120 to 121 atoms): 835 to 1,426 s each on 16 vCPUs (AMD EPYC, Intel Xeon).", "HSE06 single point with a core hole, in VASP, from a semilocal warm-up, 6 runs (120 to 121 atoms): 776 to 1,522 s each on 16 vCPUs (AMD EPYC, Intel Xeon).", "PBEsol single points without a core hole and with each, in VASP, from a semilocal warm-up, 4 runs (120 to 121 atoms): 219 to 320 s each on 16 vCPUs (AMD EPYC, Intel Xeon).", "PBEsol single point without a core hole, in VASP, from a semilocal warm-up (120 atoms): 109 s on 16 vCPUs (AMD EPYC)."]}